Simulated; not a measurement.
{"formula": "NaCo(SO4)F·2H2O", "space_group": "P2_1/m", "property": "band gap and magnetic moments under pressure", "method": {"name": "r²SCAN+U (U = 2.3 eV on Co), from cells of slightly less and more volume with the shape and atoms relaxed, at 0 K", "program": "dft", "known_error": "In our tests of r²SCAN on nine mostly stiff crystals without moments, the gap's dE/d ln V was on average 1.0 eV from the measured one and its dE/dP 7 meV per GPa, though a soft crystal's error per GPa can be many times that, and those tests say nothing of a magnet's slopes."}, "notes": ["The remaining notes are on the crystal's structure and ground state.", "In our tests on oxides, the gap in r²SCAN with a U missed measured ones by 0.5 eV on average, and was about as often too wide as too narrow.", "r²SCAN+U can choose the wrong magnetic order, or give one to a crystal that really has none."], "caution": "Some of these results are doubtful; see the notes after them.", "values": {"gap_slope_with_pressure_meV_per_GPa": -4.5, "gap_slope_with_log_volume_eV": 0.2, "least_direct_gap_slope_with_log_volume_eV": 0.19, "log_moment_slope_with_log_volume": 0.0, "hydrostatic_bulk_modulus_GPa": 44.6}, "structure": {"cell": {"a": 5.695, "b": 7.279, "c": 7.184, "beta": 113.67}, "sites": [["Na", "2e", 0.3763, 0.25, 0.805], ["Co", "2a", 0, 0, 0], ["H", "4f", 0.2974, 0.5904, 0.3777], ["H", "4f", 0.4244, 0.0715, 0.3065], ["S", "2e", 0.8522, 0.25, 0.3058], ["O", "2e", 0.1159, 0.25, 0.4557], ["O", "2e", 0.6688, 0.25, 0.4093], ["O", "4f", 0.2067, 0.5838, 0.8266], ["O", "4f", 0.3319, 0.5449, 0.2634], ["F", "2e", 0.1423, 0.25, 0.9887]], "relaxed_in": "r²SCAN+U (U = 2.3 eV on Co)", "starting_structure": "a measured one, of the deuterated compound, from the Crystallography Open Database"}, "ground_state": {"method": "r²SCAN+U", "program": "dft", "energy_above_hull_meV_per_atom": 0, "band_gap_eV": 3.96, "magnetic_order": "antiferromagnetic"}, "notes_on_the_results": {"notes": ["With 2% less and more volume (steps of 0.02 in ln V), and the shape and atoms relaxed, in the same magnetic order, the pressure changes by +0.95 and −0.84 GPa, which is a bulk modulus of 44.6 GPa. Each 1% of volume changes a by 0.38%, b by 0.25% and c by 0.20%, and the angles too.", "The r²SCAN+U gap changes by −5 meV when squeezed and by +3 meV when stretched, so dE/d ln V is 0.20 eV and dE/dP is −4.5 meV per GPa.", "The gap stays direct, so the least direct gap has nearly the same slope.", "The integral of the spin density's size, which is 0.21 μB per atom, changes by −0.01% when squeezed and by +0.01% when stretched, so d ln m/d ln V is 0.00.", "A slope of under 1 eV in the volume is within the method's error, so even its sign is unsure."]}, "run_times": {"this_property": ["r²SCAN+U relaxation in a fixed cell, 9 runs (56 atoms, 72 k-points, spin-polarised): from 47 s (2 steps) to 2.5 min (6 steps) on 16 vCPUs (AMD EPYC), summing to 13 min.", "r²SCAN+U single point with band energies, 3 runs (56 atoms, 72 k-points, spin-polarised): from 50 s (bands at 42 k-points) to 62 s (bands at 41 k-points) on 16 vCPUs (AMD EPYC), summing to 2.9 min.", "Together these used 4.3 vCPU-hours."]}}